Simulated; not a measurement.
{"formula": "Y3C", "space_group": "Immm", "property": "shifts of the vibrations at Γ with pressure", "method": {"name": "harmonic modes at Γ, from force constants by displacements in r²SCAN+rVV10, in cells with 2% less and more volume, with the shape and atoms relaxed, in the same magnetic order", "program": "The DFT code, with our own scripts for the modes and their slopes", "known_error": "In our only test on a metal, Sb, the slope was nearly twice the measured one, while in 14 insulators without moments, half of 62 measured slopes, all under 10 cm⁻¹ per GPa, were met within 0.4."}, "notes": ["A Grüneisen parameter is −d ln ν/d ln V, and a slope is that times the frequency over the bulk modulus, both at zero pressure and 0 K.", "In our tests, two codes' Grüneisen parameters differed by up to 0.15 for lines above 170 cm⁻¹, and mostly by up to 0.4 for those from 90 to 150, and none under 90 was compared. For a line near 90 cm⁻¹ that pressure softens fast, they were −5.9 and −4.4.", "In our tests on 20 non-magnetic metals in r²SCAN, 1.5 times the k-points along each axis changed the highest line's Grüneisen parameter by 3% or less in 18, and by 10 and 14% in the other two.", "The k-points can move a metal's low modes far: in our tests a denser mesh raised one by half in one metal, and made a large imaginary one real in another.", "The remaining notes are on the crystal's structure and ground state.", "r²SCAN+rVV10 can give a metal moments that are too large, or that the real one lacks, and can choose the wrong order."], "caution": "Some of these results are doubtful; see the notes after them.", "structure": {"cell": {"a": 3.63, "b": 5.02, "c": 11.316}, "sites": [["Y", "2a", 0, 0, 0], ["Y", "4i", 0, 0, 0.3515], ["C", "2d", 0.5, 0, 0.5]], "relaxed_in": "r²SCAN+rVV10", "starting_structure": "a calculated one from the Alexandria database"}, "values": {"highest_mode_slope_cm-1_per_GPa": 5.7, "highest_mode_gruneisen_parameter": 0.86, "least_gruneisen_parameter_of_modes_from_50_cm-1": -0.3, "modes": [{"frequency_cm-1": 119, "symmetry": "B1u", "allowed_in": "infrared", "gruneisen_parameter": 0.9, "slope_cm-1_per_GPa": 1.8, "kinetic_energy_and_motion": "Y 98%"}, {"frequency_cm-1": 120, "symmetry": "B3u", "allowed_in": "infrared", "gruneisen_parameter": -0.3, "slope_cm-1_per_GPa": -0.6, "kinetic_energy_and_motion": "Y 100%"}, {"frequency_cm-1": 130, "symmetry": "B2g", "allowed_in": "Raman", "gruneisen_parameter": 1.3, "slope_cm-1_per_GPa": 2.9, "kinetic_energy_and_motion": "Y 100%"}, {"frequency_cm-1": 133, "symmetry": "B3g", "allowed_in": "Raman", "gruneisen_parameter": 1.1, "slope_cm-1_per_GPa": 2.4, "kinetic_energy_and_motion": "Y 100%"}, {"frequency_cm-1": 154, "symmetry": "B2u", "allowed_in": "infrared", "gruneisen_parameter": 0.3, "slope_cm-1_per_GPa": 0.7, "kinetic_energy_and_motion": "Y 95%"}, {"frequency_cm-1": 199, "symmetry": "Ag", "allowed_in": "Raman", "gruneisen_parameter": 0.77, "slope_cm-1_per_GPa": 2.6, "kinetic_energy_and_motion": "Y 100%"}, {"frequency_cm-1": 283, "symmetry": "B2u", "allowed_in": "infrared", "gruneisen_parameter": 2.0, "slope_cm-1_per_GPa": 9.8, "kinetic_energy_and_motion": "C 91%; stretches Y–C"}, {"frequency_cm-1": 323, "symmetry": "B3u", "allowed_in": "infrared", "gruneisen_parameter": 0.33, "slope_cm-1_per_GPa": 1.9, "kinetic_energy_and_motion": "C 96%; stretches Y–C"}, {"frequency_cm-1": 379, "symmetry": "B1u", "allowed_in": "infrared", "gruneisen_parameter": 0.86, "slope_cm-1_per_GPa": 5.7, "kinetic_energy_and_motion": "C 94%; stretches Y–C"}], "bulk_modulus_GPa": 58, "percent_change_of_axes_for_1_percent_of_volume": {"a": 0.31, "b": 0.25, "c": 0.44}}, "ground_state": {"method": "r²SCAN+rVV10", "program": "dft", "energy_above_hull_meV_per_atom": 51, "magnetic_order": "antiferromagnetic"}, "notes_on_the_results": {"notes": ["If it's really a metal, free electrons largely hide the infrared lines.", "A separate calculation of its harmonic spectrum, by frozen waves, found no imaginary mode at its own wavevectors."]}, "run_times": {"this_property": ["r²SCAN+rVV10 relaxation in a fixed cell, 6 runs (8 atoms, 420 k-points, spin-polarised): from 16 s (1 step) to 28 s (3 steps) on 16 vCPUs (AMD EPYC), summing to 2.1 min.", "r²SCAN+rVV10 finite-difference Γ-point phonons with their ground state, 3 runs (8 atoms, 420 k-points, spin-polarised): 9.8 to 12 min each on 16 vCPUs (Intel Xeon), summing to 32 min.", "Together these used 9.1 vCPU-hours."]}}